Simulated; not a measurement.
{"formula": "FeAl3Si2", "space_group": "Pbcn", "property": "relaxed structure and formation energy", "method": {"name": "r²SCAN", "program": "dft", "known_error": "On alloys and other crystals with few anions or none in our tests, it missed measured formation enthalpies by 0.05 eV per atom and volumes by 1.5% on average."}, "notes": ["A learned potential took the relaxation's first steps, and DFT finished it. No distortion of lower symmetry was looked for, except any that an order of spins or orbitals brings, so the crystal may be unstable against one.", "The hull is built from a list of measured and predicted phases of these elements, in the same method. Most of those were relaxed by a learned potential and then loosely by DFT, which in a few left the potential's cell as it was.", "In our tests the cohesive energies of 22 transition metals missed by 0.4 eV per atom on average, and a compound carries its elements' errors in proportion.", "The states at the Fermi level are averaged over about 0.1 eV.", "A label such as Al1 counts that element's sites, in the structure's order.", "The formation energy is relative to ferromagnetic bcc Fe, fcc Al and diamond Si.", "r²SCAN puts the magnetic metals Cr, Fe and Co too low in energy beside many of their compounds, so one that has been made can seem unstable, most of all where that element is among its competing phases. In our tests, the formation energies of CoSb, Co₂P, Zr₂Co, HfCo₂, FeGe, FeSi and Cr₃Si lay about 0.1 to 0.2 eV per atom above measured ones, but those of Pt's alloys with Cr or Fe (CrPt₃, FePt, FePt₃ and Fe₃Pt) lay about as far below."], "structure": {"cell": {"a": 6.021, "b": 6.025, "c": 9.408}, "sites": [["Fe", "4c", 0, 0.0118, 0.25], ["Al", "4a", 0, 0, 0], ["Al", "8d", 0.1397, 0.3675, 0.1366], ["Si", "8d", 0.1637, 0.3274, 0.8451]], "relaxed_in": "r²SCAN", "before_relaxation": {"source": "a calculated one from the Materials Project", "space_group": "Pbcn", "cell": {"a": 6.066, "b": 6.072, "c": 9.484}, "sites": [["Fe", "4c", 0, 0.0112, 0.25], ["Al", "4a", 0, 0, 0], ["Al", "8d", 0.1404, 0.3664, 0.1362], ["Si", "8d", 0.1628, 0.3288, 0.8456]]}}, "values": {"formation_energy_eV_per_atom": -0.148, "energy_above_hull_meV_per_atom": 16, "cohesive_energy_eV_per_atom": 4.28, "band_gap_eV": 0.0, "states_at_fermi_level_per_eV_per_atom": 0.29, "unenhanced_sommerfeld_coefficient_mJ_per_K2_per_mol_of_atoms": 0.69, "density_g_per_cm3": 3.76, "volume_Å3_per_atom": 14.22, "magnetic_order": "none", "dimensions_of_bonding": 3, "is_polar": false, "nearest_neighbours_Å": {"Fe–Al": 2.35, "Fe–Si": 2.42}, "neighbours": {"Fe": "6 Al (2 at 2.35, 2 at 2.54 and 2 at 2.57 Å) and 4 Si (2 at 2.42 and 2 at 2.44 Å)", "Al1": "2 Fe at 2.35 Å (180° apart), 4 Si (2 at 2.64 and 2 at 2.70 Å) and 4 Al (2 at 2.64 and 2 at 2.69 Å)", "Al2": "2 Fe at 2.54 and 2.57 Å, 5 Si (4 at 2.57 to 2.76 and 1 at 3.10 Å) and 3 Al (1 at 2.64, 1 at 2.69 and 1 at 2.72 Å)", "Si": "2 Fe at 2.42 and 2.44 Å, 7 Al (6 at 2.57 to 2.76 and 1 at 3.10 Å) and 1 Si at 2.66 Å"}, "lowest_mixture_of_other_formulas": [{"formula": "Fe3Al9Si", "space_group": "P6_3/mmc", "share_of_atoms": 0.722, "formation_energy_eV_per_atom": -0.227, "structure_is_by_analogy": true}, {"formula": "Si", "share_of_atoms": 0.278}], "energy_above_that_mixture_meV_per_atom": 16}, "notes_on_the_results": {"notes": ["Another structure of this formula, one from the Materials Project in space group I4cm, lies 22 meV per atom above the crystal.", "The relaxed crystal is itself among the listed phases, one from the Materials Project, and the Materials Project or the COD lists a sample in its space group.", "No lower state came from starting with parallel or opposed spins."]}, "run_times": {"relaxation_and_ground_state": ["r²SCAN single point, 3 runs (24 atoms): from 7 s (96 k-points, light settings) to 21 s (36 k-points, spin-polarised) on 4 vCPUs (AMD EPYC), summing to 37 s.", "r²SCAN single point, 18 runs: from 13 s (24 atoms, 280 k-points) to 3.0 min (48 atoms, 48 k-points, spin-polarised, light settings) on 16 vCPUs, summing to 20 min.", "r²SCAN relaxation, 3 runs (24 atoms): from 53 s (120 k-points, 6 steps) to 5.4 min (100 k-points, spin-polarised, 8 steps) on 16 vCPUs, summing to 11 min.", "r²SCAN single point with band energies (24 atoms, 150 k-points, bands at 143 k-points): 27 s on 16 vCPUs (AMD EPYC).", "Together these used 8.3 vCPU-hours."]}}